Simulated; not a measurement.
{"formula": "CsRb2AuO2", "space_group": "Pnma", "property": "electric field gradients and quadrupole couplings", "method": {"name": "r²SCAN+rVV10", "program": "dft", "known_error": "These runs use's own PAW data, which differ from the ground state's."}, "notes": ["The gradients are for atoms at rest. Vzz is the tensor's principal value of largest size. A coupling is the size of eQVzz/h, for the isotope's tabulated quadrupole moment Q (Stone, IAEA, INDC(NDS)-0833, 2021). A site's number counts its element's sites in the structure's order.", "Spin–orbit coupling is left out, which can move the gradients at and beside Au. In our tests it moved some heavy elements' by next to nothing, and Bi's in Bi₂Se₃ by over half.", "The remaining notes are on the crystal's structure and ground state.", "In our tests on compounds of Rh, Ir, Pd, Pt or Au with oxygen or a halogen, the gap in r²SCAN+rVV10 was typically 30 to 50% narrower than HSE06's, which may itself be too wide.", "With spin–orbit coupling a gap in r²SCAN+rVV10 is usually too narrow, so it needn't be nearer the real one than the gap without."], "values": {"sites": {"Cs": {"Vzz_1e21_V_per_m2": -9.34, "asymmetry": 0.49, "isotope": "133Cs", "quadrupole_coupling_size_MHz": 0.774, "highest_NQR_line_MHz": 0.162}, "Rb": {"Vzz_1e21_V_per_m2": 8.84, "asymmetry": 0.66, "isotope": "87Rb", "quadrupole_coupling_size_MHz": 28.5, "highest_NQR_line_MHz": 15.3}, "Au": {"Vzz_1e21_V_per_m2": -58.4, "asymmetry": 0.0, "Vzz_axis": "towards a neighbouring O", "isotope": "197Au", "quadrupole_coupling_size_MHz": 772, "highest_NQR_line_MHz": 386}, "O1": {"Vzz_1e21_V_per_m2": 10.3, "asymmetry": 0.17, "isotope": "17O", "quadrupole_coupling_size_MHz": 6.38, "highest_NQR_line_MHz": 1.9}, "O2": {"Vzz_1e21_V_per_m2": 10.7, "asymmetry": 0.01, "isotope": "17O", "quadrupole_coupling_size_MHz": 6.61, "highest_NQR_line_MHz": 1.98}}}, "structure": {"cell": {"a": 12.734, "b": 7.554, "c": 6.307}, "sites": [["Cs", "4c", 0.0997, 0.25, 0.1964], ["Rb", "8d", 0.1379, 0.0002, 0.6683], ["Au", "4c", 0.3783, 0.25, 0.6899], ["O", "4c", 0.2724, 0.25, 0.4549], ["O", "4c", 0.4805, 0.25, 0.9309]], "relaxed_in": "r²SCAN+rVV10", "starting_structure": "a guess, made by putting other elements into another crystal's structure, and relaxing or resizing it with learned potentials"}, "ground_state": {"method": "r²SCAN+rVV10", "program": "dft", "energy_above_hull_meV_per_atom": 0, "magnetic_order": "none"}, "notes_on_the_results": {"notes": ["Among the atoms of Au, Vzz lies along 2 different directions.", "By Löwdin's projections in the DFT code, Au's d orbitals hold 9.46 electrons, and dxy + dx²−y² − (dxz + dyz)/2 − dz² is +0.44, with z along the axis of Vzz. These counts move charge from anions to cations, so they compare only between sites with like neighbours, and to about 0.03 electron. A positive imbalance makes Vzz more positive, but uneven p orbitals, which aren't counted, often outweigh it.", "The gradient at Au is less sure than the known error says. Those of linear gold(I) were 11 to 38% too small, and those of square-planar gold(III) up to 1.9 mm/s off, most of all where the measured one is near zero."]}, "run_times": {"this_property": ["r²SCAN+rVV10 single point with electric field gradients (24 atoms, 90 k-points): 43 s on 4 vCPUs (Intel Xeon).", "r²SCAN+rVV10 single point (24 atoms, 90 k-points): 31 s on 16 vCPUs (Intel Xeon).", "Together these used 11 vCPU-minutes."]}}